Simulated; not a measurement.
{"step": "CH3OH* → CH3O* + H*", "face": "Ru(10-11)", "about": "Part of a network of reactions for the thermal atomic layer deposition of Ru on itself. The slab was cut from the crystal at rev-vdW-DF2's lattice (a = 2.711, c = 4.276 Å), and is 6.5 Å thick, with its lowest 50% of atoms held. In rev-vdW-DF2 its surface energy is 10% above that of the lowest face that was tried, (0001). In rev-vdW-DF2's tests of this slab with Cl, CO and an adatom, a finer k-mesh than the energies' moved an energy of adsorption by up to 0.02 eV (1.0%), a wider cell (where the site was the same) by 0.008 eV (0.4%), and more held layers by 0.09 eV (4.8%), where the percentages are of those energies' mean size.", "method": "Plane-wave PAW DFT in our DFT code. rev-vdW-DF2 made the structures and vibrations, from starts that learned potentials proposed, and r²SCAN+rVV10, optB88-vdW and RPBE are single points on those structures. optB88-vdW is close kin to rev-vdW-DF2, so their agreement shows little, and RPBE has no dispersion, so it binds large fragments too weakly. A star marks what is adsorbed. Each fragment is alone in its cell on a clean face, where a film that grows is crowded and rough. Energies are electronic, with no zero-point energy unless they say so. The slab is Ru56, with its lowest 28 atoms held, in a cell of 0.93 nm² by 22.5 Å, with a dipole correction. Its k-mesh is 2×2 shifted for structures and 3×3 for energies, which are extrapolated from a Gaussian smearing of 0.2 eV. Each energy had a search for lower electronic states. rev-vdW-DF2's also tested for a magnet, and the other methods have spin only where it found one. Wavenumbers are with the slab held still, so by the reduced mass the stretch of a bond to one of its atoms is too low, by up to about half where that atom is much the lighter. Reactants and products are each at their lowest found, and apart, from runs that aren't among those timed here. Free molecules and solids were relaxed in rev-vdW-DF2 too, in cells and meshes of their own, and each method has one cutoff for them and the slab. Atoms count as bonded within 1.22 times the sum of their covalent radii plus 0.1 Å, and hollows of different stacking aren't told apart.", "search": "The learned potential PET-MAD began 18 scans and 40 guesses with the bonds half made, and refined the lowest, which it also tried at 24 other places. Another learned potential climbed from 32 copies of the lowest tops. DFT tried 3 of the lowest paths, and a lower one may exist. Moves between sites and conformers are taken to be faster than the step. One calculator jumped between all these structures, which is the likely cause of any warning on its trajectory's energy.", "known_errors": ["Against 15 barriers of small molecules on Ru, Rh, Ir and NiAl, derived from measurements (three are those of functionals that match molecular beams, one of them RPBE), the mean absolute error was 0.41 eV (46% of the mean size) in rev-vdW-DF2, 0.50 (55%) in r²SCAN+rVV10, 0.35 (39%) in optB88-vdW and 0.16 (18%) in RPBE. On average rev-vdW-DF2 put the 7 from the gas 0.56 eV (77%) too low, the 5 splittings on the surface 0.29 eV (31%) too low and the 3 recombinations 0.28 eV (22%) too high. In rev-vdW-DF2, 29 differences between them of over 0.2 eV (0.87 on average) were 58% off, and 86% had the right sign. So rev-vdW-DF2 missed our pass mark (0.2 eV and 25%, with differences under 50% off and 85% right in sign). RPBE met it. Trends between faces are barely tested. No measured case had a halogen, a precursor or a large ligand, or was on Mo or a silicide.", "A random 162 steps were searched again on PET-MAD alone, about three times as hard and from another seed. In rev-vdW-DF2 its top was over 0.1 eV lower (about 14% of a typical barrier) in 24, and that much higher in 11. Only 10 of the lower ones were converged saddles that lead to the products, and those were at most 0.5 eV lower.", "As a test of the program alone, VASP made r²SCAN+rVV10 single points on the same structures for 1099 steps of smaller fragments without spin. Its barriers differed from our DFT code's by a mean 0.004 eV (0.6% of their mean size), and by at most 0.03."], "outcome": "The top is a saddle that was converged on DFT's forces, with a negative curvature along its mode. DFT relaxations from its two sides gave the structures before and after it. Those could stop at 0.05 eV/Å, so either may be a shelf and no true minimum.", "top_above_the_reactants_eV": {"rev-vdW-DF2": 0.48, "r²SCAN+rVV10": 0.53, "optB88-vdW": 0.53, "RPBE": 0.7, "range": "0.22 eV, 39% of their mean size (0.05 eV without RPBE)"}, "top_above_the_free_molecule_eV": {"rev-vdW-DF2": -0.34, "r²SCAN+rVV10": -0.44, "optB88-vdW": -0.32, "RPBE": 0.47, "range": "0.91 eV, 232% of their mean size (0.12 eV without RPBE)", "signs": "differ, but only by RPBE's"}, "reaction_energy_eV": {"rev-vdW-DF2": -0.95, "r²SCAN+rVV10": -1.07, "optB88-vdW": -0.89, "RPBE": -0.69, "range": "0.38 eV, 42% of their mean size (0.18 eV without RPBE)", "signs": "agree"}, "rates": {"about": "By transition-state theory, at kT/h over the highest in free energy of the top and the two sides, with no tunnelling, diffusion or count of equivalent paths. Where two fragments meet, a constant is per site, and is to be multiplied by both coverages. The adsorbate's atoms vibrate harmonically on a rigid slab, with imaginary modes and those under 50 cm⁻¹ raised to that, which understates the entropy of what is loosely bound.", "°C": [200, 300, 400], "forward": {"rev-vdW-DF2_zero_point_change_to_the_top_eV": -0.21, "rev-vdW-DF2_prefactor_over_the_top_at_300_°C_per_s": "1.8e+12", "log10_rate_constant_per_s": {"rev-vdW-DF2": [9.3, 9.8, 10.3], "r²SCAN+rVV10": [8.8, 9.4, 9.9], "optB88-vdW": [8.7, 9.4, 9.9], "RPBE": [7.0, 8.0, 8.7], "range": [2.3, 1.8, 1.6], "range_without_RPBE": [0.6, 0.4, 0.4]}}, "backward": {"rev-vdW-DF2_zero_point_change_to_the_top_eV": -0.08, "rev-vdW-DF2_prefactor_over_the_top_at_300_°C_per_s": "1.6e+13", "log10_rate_constant_per_s": {"rev-vdW-DF2": [-1.3, 1.3, 3.1], "r²SCAN+rVV10": [-3.1, -0.2, 1.9], "optB88-vdW": [-1.2, 1.4, 3.2], "RPBE": [-0.8, 1.7, 3.5], "range": [2.3, 1.9, 1.6], "range_without_RPBE": [1.9, 1.6, 1.3]}}, "from_the_gas": {"about": "Of an ideal gas that is trapped at every collision, and then either leaves or takes this step, on 15 sites a nm².", "collisions_per_site_and_s_at_10_Pa": [14000.0, 13000.0, 12000.0], "log10_chance_per_collision": {"rev-vdW-DF2": [0.0, -0.1, -0.3], "r²SCAN+rVV10": [0.0, 0.0, -0.1], "optB88-vdW": [0.0, -0.1, -0.3], "RPBE": [-7.2, -6.5, -5.9], "range": [7.2, 6.5, 5.8], "range_without_RPBE": [0.0, 0.1, 0.2]}}}, "in_rev-vdW-DF2": {"apart": {"CH3OH*": "O to 1 Ru", "CH3O*": "O to 3 Ru", "H*": "H to 3 Ru"}, "along_the_path": {"before": {"eV_against_the_top_on_the_structures_mesh": -0.34, "parting_O5–H6_Å": 0.99, "bonded": "O to 2 Ru"}, "top": {"eV_against_the_top_on_the_structures_mesh": 0.0, "parting_O5–H6_Å": 1.27, "bonded": "O to 2 Ru"}, "after": {"eV_against_the_top_on_the_structures_mesh": -1.06, "parting_O5–H6_Å": 2.77, "bonded": "O to 2 Ru; H to 2 Ru"}}, "at_the_top": {"bonds_to_the_slab_Å": {"O5–Ru(s)": [2.18, 2.19]}, "own_bonds_Å": {"C1–H2": 1.1, "C1–H3": 1.1, "C1–H4": 1.1, "C1–O5": 1.45}, "bader_charge_e": -0.25, "bader_charges_e": {"C1": 0.44, "H2": 0.03, "H3": 0.04, "H4": 0.03, "O5": -1.02, "H6": 0.22}, "work_function_eV": {"clean": 5.2, "with_it": 4.55}, "d_band_centre_of_the_bonded_atoms_when_clean_eV": -1.38, "largest_move_of_a_slab_atom_Å": 0.08, "wavenumbers_cm-1": "1305i 82 101 135 240 275 310 473 943 1018 1120 1155 1393 1427 1430 2937 3022 3030", "structure_Å": "C1 0.00 0.00 2.90; H2 0.95 0.43 3.25; H3 0.04 -1.10 2.95; H4 -0.84 0.38 3.49; O5 -0.20 0.38 1.52; H6 -0.24 1.60 1.14; Ru(s) 0.98 -0.14 -0.26; Ru(s) -1.73 -0.16 0.07"}}, "notes": ["No barrier was sought between the gas and its adsorbed state."], "run_times": ["a search for a fragment's poses with the learned potential PET-MAD (62 atoms): 132 s on 16 vCPUs (AMD EPYC).", "a search for a step's saddles with the learned potential PET-MAD (62 atoms): 499 s on 16 vCPUs (AMD EPYC).", "rev-vdW-DF2 search for a saddle and its ends in our DFT code, with the learned potential PET-MAD choosing the steps (62 atoms): 1,122 s on 16 vCPUs (Intel Xeon).", "rev-vdW-DF2 relaxation of a slab in our DFT code (56 atoms): 27 s on 16 vCPUs (AMD EPYC).", "rev-vdW-DF2 single point on a slab in our DFT code, with a search for lower electronic states, 3 runs (56 to 62 atoms): 19 to 218 s each on 16 vCPUs (AMD EPYC).", "r²SCAN+rVV10 single point on a slab in our DFT code, with a search for lower electronic states, 2 runs (56 to 62 atoms): 134 to 142 s each on 16 vCPUs (AMD EPYC).", "optB88-vdW single point on a slab in our DFT code, with a search for lower electronic states, 2 runs (56 to 62 atoms): 45 to 150 s each on 16 vCPUs (AMD EPYC, Intel Xeon).", "RPBE single point on a slab in our DFT code, with a search for lower electronic states, 2 runs (56 to 62 atoms): 34 to 65 s each on 16 vCPUs (AMD EPYC, Intel Xeon).", "searches for saddles and their ends with a learned potential, and not DFT (62 atoms): 15 s on one shared H100.", "rev-vdW-DF2 force constants of an adsorbate by finite differences in our DFT code (62 atoms): 337 s on 16 vCPUs (AMD EPYC)."]}